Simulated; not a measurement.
{"formula": "GaRhO4", "space_group": "P2_1/c", "property": "electric field gradients and quadrupole couplings", "method": {"name": "r²SCAN", "program": "dft", "known_error": "In our tests on 74 crystals, none a known magnet or with a U, 83 quadrupole couplings lay typically 10% from the measured ones, but small ones can be far off, and in four salts with nearly degenerate d orbitals Fe's Mössbauer splittings were mostly 1.6 to 3 times too large."}, "notes": ["The gradients are for atoms at rest. Vzz is the tensor's principal value of largest size. A coupling is the size of eQVzz/h, for the isotope's tabulated quadrupole moment Q (Stone, IAEA, INDC(NDS)-0833, 2021). A site's number counts its element's sites in the structure's order.", "The gradients are those of the magnetic state, whose order, uneven filling of the orbitals or slight distortion can give a site a gradient or an asymmetry that the structure's symmetry forbids. Where it makes a site's atoms differ, the largest is given. An NQR line leaves out the hyperfine field of that order, which would split it.", "The remaining notes are on the crystal's structure and ground state.", "Without a U, r²SCAN can turn an insulating oxide or halide with moments into a metal.", "r²SCAN can give a metal moments that are too large, or that the real one lacks, and can choose the wrong order."], "caution": "Some of these results are doubtful; see the notes after them.", "values": {"sites": {"Ga": {"Vzz_1e21_V_per_m2": 5.0, "asymmetry": 0.58, "Vzz_axis": "at 76° to its shortest bond (to O)", "isotope": "69Ga", "quadrupole_coupling_size_MHz": 20.7, "highest_NQR_line_MHz": 10.9}, "Rh": {"Vzz_1e21_V_per_m2": 16.3, "asymmetry": 0.47}, "O1": {"Vzz_1e21_V_per_m2": 6.02, "asymmetry": 0.55, "isotope": "17O", "quadrupole_coupling_size_MHz": 3.73, "highest_NQR_line_MHz": 1.06}, "O2": {"Vzz_1e21_V_per_m2": 7.1, "asymmetry": 0.59, "isotope": "17O", "quadrupole_coupling_size_MHz": 4.39, "highest_NQR_line_MHz": 1.24}}}, "structure": {"cell": {"a": 5.465, "b": 4.495, "c": 5.409, "beta": 112.3}, "sites": [["Ga", "2a", 0, 0, 0], ["Rh", "2d", 0.5, 0, 0.5], ["O", "4e", 0.155, 0.1909, 0.3477], ["O", "4e", 0.3497, 0.7023, 0.6571]], "relaxed_in": "r²SCAN", "starting_structure": "a calculated one from the Alexandria database"}, "ground_state": {"method": "r²SCAN", "program": "dft", "energy_above_hull_meV_per_atom": 96, "magnetic_order": "antiferromagnetic"}, "notes_on_the_results": {"notes": ["By Löwdin's projections, Ga's p orbital along the axis of Vzz holds 0.41 electrons, and the two across it 0.44 each on average. These counts move charge from anions to cations, so they compare only between sites with like neighbours, and to about 0.03 electron. In our tests an imbalance of under 0.2 electron followed the gradient poorly.", "At Rh, O1 and O2, a coarser mesh of k-points may change the gradient by up to a quarter, or by 0.04 × 10²¹ V/m² where it is small.", "The remaining notes are on the crystal's structure and ground state.", "The ground state leaves out spin–orbit coupling, which is strong on Rh, and can change or remove the moments, and with them the order and any gap."]}, "run_times": {"this_property": ["r²SCAN single point with electric field gradients, 2 runs (24 atoms, spin-polarised): 78 s (360 k-points) and 1.7 min (792 k-points) on 16 vCPUs.", "r²SCAN single point (24 atoms, 360 k-points, spin-polarised): 68 s on 16 vCPUs (AMD EPYC).", "Together these used 66 vCPU-minutes."]}}